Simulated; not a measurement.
{"formula": "SrGaTaO5", "space_group": "C2/c", "property": "point defect", "of": {"defect": "Li on Sr's site"}, "method": {"name": "DD-RSH-CAM supercell at one k-point, with the atoms held where r²SCAN left them after a search in PBEsol, and corrected for its size", "program": "VASP 6.6.1, with our DFT code for the band gap and the permittivities, and pydefect 0.10.1 for the correction", "known_error": "Four deep acceptors' levels were 0.4 to 1.2 eV deeper than measured."}, "notes": ["Charges from +3 to −1 were calculated, in a supercell of 80 atoms whose images lie 10.5 Å apart. There, at one mean-value k-point, away from Γ, VASP relaxed 17 defect structures with PBEsol, and then, with r²SCAN, the best at each charge that the defect held. A relaxation stops, often at its first step in the second functional, once it is predicted to gain under 4 meV more in the first or 8 meV in the second, and that gain is counted. One that runs out of steps may have up to 50 meV left. The size correction (after Kumagai and Oba) uses a static permittivity of 13 to 38 by axis.", "This Li has no valence electron left to give once the defect's charge is −1, so at +1 the further holes are on the host's atoms. Only the nearest neighbours are listed, so longer bonds may be left out.", "The remaining notes are on the crystal's structure and ground state.", "In a wide-gap oxide of Ti, V, Nb, Ta, Mo or W, the gap in r²SCAN is typically 0 to 15% below the measured edge of absorption, by our tests."], "caution": "Some of these results are doubtful; see the notes after them.", "values": {"host_band_gap_eV": 6.81, "stable_charges": null, "transition_levels": [{"charges": "+2/+1", "above_valence_band_eV": null, "below_conduction_band_eV": null}, {"charges": "+1/0", "above_valence_band_eV": null, "below_conduction_band_eV": null}, {"charges": "0/-1", "above_valence_band_eV": 1.96, "below_conduction_band_eV": 4.85}]}, "structure": {"cell": {"a": 6.912, "b": 9.239, "c": 7.482, "beta": 113.98}, "sites": [["Sr", "4e", 0, 0.3301, 0.25], ["Ga", "4e", 0, 0.6864, 0.25], ["Ta", "4a", 0, 0, 0], ["O", "4e", 0, 0.062, 0.25], ["O", "8f", 0.0961, 0.2008, 0.5999], ["O", "8f", 0.2003, 0.4402, 0.9129]], "relaxed_in": "r²SCAN", "starting_structure": "a calculated one from the Alexandria database"}, "ground_state": {"method": "r²SCAN", "program": "our DFT code", "energy_above_hull_meV_per_atom": 0, "magnetic_order": "none"}, "notes_on_the_results": {"notes": ["VASP then ran DD-RSH-CAM on five of the defect's structures and on the perfect cell, with the atoms held. Those are the states that were stable in r²SCAN or might become so, and the hybrid hasn't tested any other charge. The valence-band top is the perfect cell's highest level, moved by r²SCAN's step from its k-point to the true top, and the gap of 6.8 eV is DD-RSH-CAM's by our DFT code. These values leave out spin–orbit coupling, which narrows the ground state's gap by 0.05 eV. DD-RSH-CAM's share of exact exchange falls from 100% at short range to 26% at long range, which is the inverse of the crystal's electronic permittivity, and is half way between at 0.3 Å. Where a band edge is made of d levels whose shell isn't full, DD-RSH-CAM's gap can be far too wide: by 1 to 3 eV in the monoxides from MnO to NiO (Liu et al., 2020, J. Phys.: Condens. Matter 32, 015502). In our tests it is 0.7 eV too wide in TiO₂, whose shell is empty, and in LiCoO₂, whose cobalt has no moment, it is 6.5 eV where HSE06 gives 4.2.", "The study in r²SCAN has these doubts. The closed shell at a charge of +1 came out unstable beside a stable open one, from whose structure it wasn't started. So a lower form or spin of it may have been missed, and its energy and levels aren't settled. By this method a hole also traps itself in the perfect crystal, by 0.84 eV, so no more than the rest of its depth binds it to the defect. The hybrid ran only on its structures, so a level beside a charge of +1 isn't settled here either.", "As the Fermi level rises through the gap, the defect's charge seems to go from +2 to +1, then 0, then −1. (+2/+1) isn't settled, and came out 1.46 eV above the valence-band top and 5.35 eV below the conduction-band bottom. (+1/0) isn't settled, and came out 1.80 eV above the valence-band top and 5.02 eV below the conduction-band bottom. (0/−1) lies 1.96 eV above the valence-band top and 4.85 eV below the conduction-band bottom.", "Counting from the valence-band top, the study from r²SCAN's energies, in HSE06's gap of 5.2 eV, has (+2/0) unsettled at 0.45 eV; (0/−1) at 1.21 eV. That puts (0/−1) 4.01 eV below HSE06's conduction-band bottom. That study's energy at a charge of 0 isn't plain r²SCAN's, whose self-interaction tends to spread a carrier. The trapped hole's energy is taken from its orbital, as calculated in the same structure without that carrier. Not all of that study's levels are settled.", "At a charge of −1, it has 4 O at 1.95 to 2.56 Å, where Sr had 7 O at 2.48 to 2.70 Å (of which 3 O are now 3.28 to 3.55 Å away), and lies 0.9 Å off the site. At a charge of 0, with one unpaired electron and 89% of the atoms' spin on two O, it has 4 O at 1.94 to 2.54 Å, where Sr had 7 O at 2.48 to 2.70 Å (of which 3 O are now 3.37 to 3.61 Å away), and lies 0.9 Å off the site. At a charge of +1, it has 3 O at 2.01 Å, where Sr had 7 O at 2.48 to 2.70 Å (of which 4 O are now 2.82 to 3.31 Å away), and lies 0.7 Å off the site, and one O atom has moved 1.6 Å off its site, and two O have formed a bond of 1.51 Å. At a charge of +2, with one unpaired electron and 68% of the atoms' spin on one O, it has 4 O at 1.99 to 2.74 Å, where Sr had 7 O at 2.48 to 2.70 Å (of which 3 O are now 2.80 to 3.24 Å away), and lies 0.6 Å off the site, and one O atom has moved 1.7 Å off its site, and two O have formed a bond of 1.42 Å.", "At a charge of +2, DD-RSH-CAM leaves a force of 3.1 eV/Å, net of any in the perfect cell, on an atom, so that state might gain up to some tenths of an eV by relaxing. With self-interaction taken out, the study in r²SCAN traps a hole 1.21 eV from the valence-band top, at a charge of 0. Methods can differ by half an eV or more on such a carrier, even on one structure."]}, "run_times": {"this_property": ["Our DFT code, r²SCAN DFPT permittivity and Born charges with their ground state (16 atoms, 45 k-points, further k-points of its own for the field's response): 22 s on 16 vCPUs (AMD EPYC).", "Our DFT code, RPA@r²SCAN dielectric matrix at one q-point with its ground state (16 atoms, 3 k-points, 911 empty bands, 150 eV screening cutoff): 25 s on 16 vCPUs (Intel Xeon).", "Our DFT code, DD-RSH-CAM single point (16 atoms, 24 k-points): 45 s on 16 vCPUs (Intel Xeon).", "Our DFT code, DD-RSH-CAM's screened stand-in single point with band energies (16 atoms, 24 k-points, bands at 1 k-point): 60 s on 16 vCPUs (Intel Xeon).", "Our DFT code, r²SCAN single point (16 atoms, 45 k-points): 3 s on 4 vCPUs (AMD EPYC 9R05).", "Our DFT code, HSE06 single point with band energies (16 atoms, 24 k-points, bands at 1 k-point): 41 s on 16 vCPUs (AMD EPYC).", "Our DFT code, r²SCAN single point with band energies (16 atoms, 100 k-points, bands at 4 k-points): 12 s on 4 vCPUs (Intel Xeon 6975P-C).", "Our DFT code, r²SCAN DFPT Γ-point phonons, permittivity and Born charges with their ground state (16 atoms, 45 k-points, further k-points of its own for the field's response): 27 s on 16 vCPUs (AMD EPYC).", "pydefect, finite-size charge corrections, 34 runs: 2 to 3 s each on 4 vCPUs, summing to 77 s.", "Its runs, timed or not, include those on the perfect crystal, and the semilocal search for the defect's structures."]}}